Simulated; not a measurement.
{"formula": "C7H6AgClO3", "space_group": "C2/c", "property": "electric field gradients and quadrupole couplings", "method": {"name": "r²SCAN+rVV10", "program": "dft", "known_error": "In our tests on 74 crystals, 83 quadrupole couplings of various elements lay typically 10% from the measured ones, and within 25% four times in five, though small ones can be far off."}, "notes": ["The gradients are for atoms at rest. Vzz is the tensor's principal value of largest size. A coupling is the size of eQVzz/h, for the isotope's tabulated quadrupole moment Q (Stone, IAEA, INDC(NDS)-0833, 2021). A site's number counts its element's sites in the structure's order.", "Our tests had no ²H. Where water or a CH₃, NH₃ or NH₄ group turns, a measured coupling is an average, and can be far smaller.", "The remaining notes are on the crystal's structure and ground state.", "r²SCAN+rVV10 puts Cu's and Ag's filled d levels too high, so such a compound's gap is typically 0.6 to 1.1 eV too narrow, and can close."], "caution": "Some of these results are doubtful; see the notes after them.", "structure": {"cell": {"a": 35.519, "b": 4.144, "c": 10.961, "beta": 105.78}, "sites": [["Ag", "8f", 0.0055, 0.2388, 0.0996], ["H", "8f", 0.0573, 0.0448, 0.8398], ["H", "8f", 0.0588, 0.3354, 0.3398], ["H", "8f", 0.1135, 0.4034, 0.9794], ["H", "8f", 0.1333, 0.0733, 0.8278], ["H", "8f", 0.1775, 0.4072, 0.4552], ["H", "8f", 0.1979, 0.1119, 0.3053], ["C", "8f", 0.0805, 0.4521, 0.6657], ["C", "8f", 0.1192, 0.343, 0.6539], ["C", "8f", 0.1319, 0.4388, 0.5496], ["C", "8f", 0.1431, 0.1471, 0.7466], ["C", "8f", 0.1675, 0.3332, 0.5358], ["C", "8f", 0.1791, 0.0422, 0.7348], ["C", "8f", 0.1905, 0.1319, 0.628], ["O", "8f", 0.0515, 0.1471, 0.3844], ["O", "8f", 0.0614, 0.3545, 0.0818], ["O", "8f", 0.0685, 0.357, 0.7583], ["Cl", "8f", 0.2336, 0.0191, 0.1066]], "relaxed_in": "r²SCAN+rVV10", "starting_structure": "a measured one from the Crystallography Open Database"}, "values": {"sites": {"Ag": {"Vzz_1e21_V_per_m2": -19.0, "asymmetry": 0.18}, "H1": {"Vzz_1e21_V_per_m2": 3.3, "asymmetry": 0.11, "isotope": "2H", "quadrupole_coupling_size_MHz": 0.228, "highest_NQR_line_MHz": 0.177}, "H2": {"Vzz_1e21_V_per_m2": 2.99, "asymmetry": 0.14, "isotope": "2H", "quadrupole_coupling_size_MHz": 0.207, "highest_NQR_line_MHz": 0.163}, "H3": {"Vzz_1e21_V_per_m2": 2.84, "asymmetry": 0.04, "isotope": "2H", "quadrupole_coupling_size_MHz": 0.196, "highest_NQR_line_MHz": 0.149}, "H4": {"Vzz_1e21_V_per_m2": 2.85, "asymmetry": 0.04, "isotope": "2H", "quadrupole_coupling_size_MHz": 0.197, "highest_NQR_line_MHz": 0.15}, "H5": {"Vzz_1e21_V_per_m2": 2.88, "asymmetry": 0.07, "isotope": "2H", "quadrupole_coupling_size_MHz": 0.199, "highest_NQR_line_MHz": 0.153}, "H6": {"Vzz_1e21_V_per_m2": 2.87, "asymmetry": 0.07, "isotope": "2H", "quadrupole_coupling_size_MHz": 0.198, "highest_NQR_line_MHz": 0.152}, "C1": {"Vzz_1e21_V_per_m2": 3.77, "asymmetry": 0.48}, "C2": {"Vzz_1e21_V_per_m2": 2.06, "asymmetry": 0.65}, "C3": {"Vzz_1e21_V_per_m2": 3.49, "asymmetry": 0.07}, "C4": {"Vzz_1e21_V_per_m2": 3.24, "asymmetry": 0.03}, "C5": {"Vzz_1e21_V_per_m2": 2.43, "asymmetry": 0.3}, "C6": {"Vzz_1e21_V_per_m2": 2.5, "asymmetry": 0.25}, "C7": {"Vzz_1e21_V_per_m2": -3.72, "asymmetry": 0.46}, "O1": {"Vzz_1e21_V_per_m2": -12.0, "asymmetry": 0.62, "isotope": "17O", "quadrupole_coupling_size_MHz": 7.44, "highest_NQR_line_MHz": 2.1}, "O2": {"Vzz_1e21_V_per_m2": 9.94, "asymmetry": 0.96, "isotope": "17O", "quadrupole_coupling_size_MHz": 6.15, "highest_NQR_line_MHz": 1.64}, "O3": {"Vzz_1e21_V_per_m2": -13.0, "asymmetry": 0.66, "isotope": "17O", "quadrupole_coupling_size_MHz": 8.06, "highest_NQR_line_MHz": 2.26}, "Cl": {"Vzz_1e21_V_per_m2": 34.9, "asymmetry": 0.17, "Vzz_axis": "towards a neighbouring C", "isotope": "35Cl", "quadrupole_coupling_size_MHz": 69.0, "highest_NQR_line_MHz": 34.7}}}, "ground_state": {"method": "r²SCAN+rVV10", "program": "dft", "energy_above_hull_meV_per_atom": 238, "magnetic_order": "none"}, "notes_on_the_results": {"notes": ["By Löwdin's projections, Cl's p orbital along the axis of Vzz holds 1.27 electrons, and the two across it 1.93 each on average. These counts move charge from anions to cations, so they compare only between sites with like neighbours, and to about 0.03 electron. In our tests such counts followed large changes of a gradient, but not always those of about 10%.", "Where the asymmetry is near 1, Vzz's sign and axis say little.", "The remaining notes are on the crystal's structure and ground state.", "Its volume ends 11% smaller and its cell's c ends 11% shorter than in the measured structure from which it began. The calculation leaves out thermal and zero-point expansion."]}, "run_times": {"this_property": ["r²SCAN+rVV10 single point with electric field gradients (72 atoms, 60 k-points): 50 s on 16 vCPUs (Intel Xeon).", "r²SCAN+rVV10 single point (72 atoms, 60 k-points): 60 s on 16 vCPUs (Intel Xeon).", "Together these used 29 vCPU-minutes."]}}